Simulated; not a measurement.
{"formula": "WPd4Au", "space_group": "Pmmm", "property": "orbital make-up of the electronic states", "method": {"name": "r²SCAN, with Löwdin's projections of the states", "program": "our DFT code", "known_error": "In our tests on 61 crystals, our DFT code and VASP agreed within 0.05 eV on a centre and 1 point on a share nine times in ten, but another choice of orbitals often changes a share by 10 to 60% of itself, and typically moves a centre by 0.1 eV, or by 0.3 for an early metal's d and 0.7 for a metal's p."}, "notes": ["Our DFT code projects the states on free atoms' orbitals, made orthogonal by Löwdin's method, and our own script averages over energy, so counts and shares are approximate.", "A shell's centre is the mean energy of the middle 80% of its filled states, over all its element's atoms, and its marks are the means around their 10% and 90% points. Its count includes its share of the bonds, so a formally empty shell has one too.", "Energies are from the Fermi level, and states are counted down to −12 eV, or −17 for W 5d. A shell may have gaps between its marks, so its centre is a mean and needn't be a level. Weight in a distant band can pull a mark far out, and the centre too.", "Densities of states are of both spins, and are converged to about 5%, except beside narrow peaks and in dips. Those at the Fermi level are averaged over about 0.1 eV, so beside a steep edge they take in its tail.", "The rest of the states lies in shells that aren't named, such as most elements' outer s, or in no orbital, as between the atoms. Most metals' empty p shells aren't projected on, so their neighbours' counts and shares take in part of that weight.", "These states are calculated without spin–orbit coupling, which would split Au 5d and W 5d."], "structure": {"cell": {"a": 2.784, "b": 3.987, "c": 8.268}, "sites": [["W", "1a", 0, 0, 0], ["Pd", "2q", 0, 0, 0.3205], ["Pd", "2t", 0.5, 0.5, 0.1598], ["Au", "1h", 0.5, 0.5, 0.5]], "relaxed_in": "r²SCAN", "starting_structure": "a calculated one from the Alexandria database"}, "values": {"filled_shells": {"W 5d": {"electrons_per_atom": 4.7, "centre_eV": -3.12, "lower_mark_eV": -5.6, "upper_mark_eV": -0.5}, "Pd 4d": {"electrons_per_atom": 9.3, "centre_eV": -3.12, "lower_mark_eV": -5.4, "upper_mark_eV": -1.0}, "Au 5d": {"electrons_per_atom": 9.7, "centre_eV": -4.25, "lower_mark_eV": -5.8, "upper_mark_eV": -1.7}}, "states_at_the_fermi_level_per_eV_per_atom": 0.53, "mean_states_per_eV_per_atom_in_ranges_from_the_fermi_level": {"−1.5 to 0 eV": 1.1, "−0.3 to 0 eV": 0.57, "0 to 0.3 eV": 0.49, "0 to 1.5 eV": 0.56}, "shares_at_the_fermi_level_percent": {"Pd 4d": 44, "W 5d": 33, "Au 5d": 5, "the rest": 19}, "states_at_the_fermi_level_per_eV_per_atom_of_its_element": {"W 5d": 1.04, "Pd 4d": 0.35, "Au 5d": 0.16}}, "ground_state": {"method": "r²SCAN", "program": "our DFT code", "energy_above_hull_meV_per_atom": 20, "magnetic_order": "none"}, "notes_on_the_results": {"notes": ["Within 1.5 eV of the Fermi level the density of states, per eV and atom and averaged over about 0.1 eV, is highest (1.63) at −1.45 eV. Within 1.5 eV of the Fermi level it is lowest (0.45) at +0.30 eV."]}, "run_times": {"this_property": ["Our DFT code, r²SCAN single point with density of states (6 atoms, 585 k-points, 3,128-point k-mesh for the density of states): 19 s on 16 vCPUs (AMD EPYC)."]}}